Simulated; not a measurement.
{"formula": "LaMn4Am3O12", "space_group": "Pm", "property": "magnetic ground state among collinear orders", "method": {"name": "r²SCAN+U (U = 1.7 eV on Mn)", "program": "dft", "known_error": "On oxides and halides with a U in our tests, it told rightly whether a magnet has a net moment or is an antiferromagnet in 158 of 184, missed measured ordered moments by 0.3 μB on average, and gave an order to 10 of 11 that really have none."}, "notes": ["The moments are spins alone, and a site's is that within a sphere whose radius is about 0.4 of its atom's shortest bond.", "A label such as Mn1 counts that element's sites, in the structure's order.", "The values with spin–orbit coupling rest on a further run, with no atom moved and the spins started along c. All the others leave it out.", "The polarisation is averaged over about 0.1 eV.", "Moments that are too large can reverse the polarisation's sign, as they do in iron.", "Nearly all the compounds of Am from which the hull is built are copies of like elements' compounds, so a missing competing phase is likelier than usual.", "A partly filled 5f shell has several states in r²SCAN, and a calculation can end in one that is up to 0.1 eV per atom above the lowest, with another gap and another ranking of the magnetic orders. In our tests against measurement, r²SCAN bound trivalent americium too weakly, by about 0.8 eV for each Am atom, and tetravalent by 0.4. So it can make americium divalent where it really isn't.", "The moments on americium are the spins alone, without the orbital moment. In trivalent americium, the usual kind, the orbital moment cancels the spin, so americium may really have no moment.", "The fillings of the 5f orbitals in these states weren't compared, so some of the difference between them may not be a coupling of the spins."], "caution": "Some of these results are doubtful; see the notes after them.", "values": {"magnetic_order": "ferrimagnetic", "kind_of_order_is_decided_in_this_method": false, "net_moment_μB_per_formula_unit": 1.97, "magnetisation_T": 0.095, "site_moments_μB": {"Mn1": -3.34, "Mn2": -3.34, "Am1": 5.41, "Am2": 5.4, "Am3": 5.42, "O5": -0.05, "O6": -0.06, "O7": -0.06, "O8": -0.05}, "spin_polarisation_at_fermi_level_percent": 26, "with_spin_orbit": {"sizes_of_spin_moments_μB": {"Mn": 3.36, "Am": 5.19}, "net_spin_moment_μB_per_formula_unit": 1.25}, "without_it_on_the_same_k_points": {"sizes_of_spin_moments_μB": {"Mn": 3.34, "Am": 5.41}, "net_spin_moment_μB_per_formula_unit": 1.97}, "list_of_orders": [{"order": "the ground state's order (spins opposed in all of the Am2–Mn1 pairs at 3.16 Å, all of the Am3–Mn2 pairs at 3.17 Å, all of the Am2–Mn2 pairs at 3.29 Å, none of the Mn2–Mn2 pairs at 3.76 Å, none of the Mn1–Mn1 pairs at 3.78 Å and none at 3.82 Å)", "energy_meV_per_magnetic_atom": -27}, {"order": "spins opposed in none of the Am2–Mn1 pairs at 3.16 Å, all of the Am3–Mn2 pairs at 3.17 Å, none of the Am2–Mn2 pairs at 3.29 Å, none of the Mn2–Mn2 pairs at 3.76 Å, none of the Mn1–Mn1 pairs at 3.78 Å and none at 3.82 Å", "energy_meV_per_magnetic_atom": -14.1}, {"order": "spins opposed in half of the Am2–Mn1 pairs at 3.16 Å, half of the Am3–Mn2 pairs at 3.17 Å, half of the Am2–Mn2 pairs at 3.29 Å, all of the Mn2–Mn2 pairs at 3.76 Å, all of the Mn1–Mn1 pairs at 3.78 Å and all at 3.82 Å", "energy_meV_per_magnetic_atom": -8.0}, {"order": "parallel spins", "energy_meV_per_magnetic_atom": 0}]}, "structure": {"cell": {"a": 5.441, "b": 7.599, "c": 5.837, "beta": 90.32}, "sites": [["La", "1a", 0.002, 0, -0.001], ["Mn", "2c", 0.0127, 0.2511, 0.5591], ["Mn", "2c", 0.5129, 0.2526, 0.0615], ["Am", "1a", 0.5201, 0, 0.4962], ["Am", "1b", 0.0209, 0.5, 0.1249], ["Am", "1b", 0.5059, 0.5, 0.6238], ["O", "1a", 0.1002, 0, 0.58], ["O", "1a", 0.4388, 0, 0.0824], ["O", "1b", 0.6026, 0.5, 0.0326], ["O", "1b", 0.927, 0.5, 0.5362], ["O", "2c", 0.2211, 0.2944, 0.8841], ["O", "2c", 0.3053, 0.2907, 0.3836], ["O", "2c", 0.7196, 0.2096, 0.7339], ["O", "2c", 0.8033, 0.2147, 0.2416]], "relaxed_in": "r²SCAN+U (U = 1.7 eV on Mn)", "starting_structure": "a guess, made by putting other elements into another crystal's structure, with its cell estimated from like compounds, by learned potentials and a fit to DFT's volumes"}, "ground_state": {"method": "r²SCAN+U", "program": "dft", "energy_above_hull_meV_per_atom": 15}, "notes_on_the_results": {"notes": ["By their coarse meshes of k-points, the list's energies can be several meV off.", "Spins are opposed in all of the Am2–Mn1 pairs at 3.16 Å and in all of the Am3–Mn2 pairs at 3.17 Å. The pairs that O bridges at over 140° are Mn–O–Mn at 3.76 to 4.01 Å (148 to 155°), all parallel; and Am–O–Am at 5.14 Å (156°) and 5.16 Å (158°), all parallel.", "This is the lowest state found from 57 collinear starts. The list's distances and energies, per Mn or Am atom, are from rougher runs with fewer k-points, on one structure close to the final one. With the two compared states relaxed and with the full k-points, this state lies 23 meV per Mn or Am atom below parallel spins. The list leaves out further states, from −6.4 up.", "The electrons with a U may settle in several states, and this is the lowest that a search found in this cell.", "The majority spin has a gap of 0.38 eV, with the Fermi level within 0.05 eV of its lower edge. r²SCAN puts the filled 5f levels of americium too high and the empty ones too low, which can close a gap, and then makes its magnetic order and spin polarisation unreliable.", "The crystal comes out as a metal with its U, which suits insulators: a U favours moments, and an order of charges or orbitals that would open a gap can be missed.", "Spin–orbit coupling takes the ground state's density of states at the Fermi level from 0.05 to 0.25 per eV per atom."]}}